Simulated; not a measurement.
{"material": "P6₃/mmc ZrNi₃(0001) on Im-3m Mo(111)", "family": "joints between two conductors", "design": {"substrate": "Mo", "film": "ZrNi3", "fit": 1}, "method": "One abrupt interface between two stoichiometric slabs in vacuum, at 0 K, with the film strained to the substrate. Indices are on the axes of each space group's standard setting. Each crystal was relaxed beforehand in r²SCAN+rVV10 in VASP. The learned potential PET-MAD ranked its faces and endings, and with D3 chose the arrangement, and but for magnetic metals and some other magnets set the film's thinning and inner displacements and each slab's far face, which DFT holds as they are. r²SCAN+rVV10 in our DFT code (PAW, 480 eV, dipole correction) relaxed up to 6 Å on each side of the interface, and the same atoms of each slab alone, for up to three pairs of endings. The values are those of the pair with the highest work of separation less the cost of its two cuts, which is the potential's less what the bare slabs gain in DFT.", "check_against_measurements": {"summary": "The works were compared with published values for 30 pairs. The 6 pairs of solid elements, whose values rest on estimated surface energies, were 0.27 J/m² off (root mean square), but the 24 of a metal on a carbide, nitride or boride, mostly measured as liquid drops and then raised by 28% (the median by which the solid metals' calculated surface energies exceed their liquids' measured surface tensions), were 1.3 J/m² too high on average, and their differences hardly beat predicting none (1.15 against 1.26 J/m²). The work functions of 41 faces, nearly all of elements, were 0.31 eV off, and 0.11 eV too low on average. Works between other compounds, and the distance, are unchecked. About a fifth of the library was added after this comparison: most of its magnets, ordered alloys and semimetals, every crystal of over 24 atoms, and those with Pr, Nd or a noble gas.", "properties": {"work of separation": {"bar": "missed, with an error in a change of 1.18 J/m², against a bar of 0.45 and 1.44 for predicting no change", "least_change_taken_as_resolved": "1.45 J/m²"}, "contact potential": {"bar": "missed, with an error in a change of 0.41 eV, against a bar of 0.30 and 0.82 for predicting no change", "least_change_taken_as_resolved": "0.45 eV"}}}, "warnings": ["Nothing tests whether the two crystals would react, or whether this interface could be grown. Other faces, endings or oxygen contents can give very different values."], "caution": "Some of these results are doubtful; see the notes after them.", "substrate": {"formula": "Mo", "space_group": "Im-3m", "lattice_lengths_A": [3.149, 3.149, 3.149], "face": "(111)", "cells_in_the_ending": 1, "outer_planes_before_relaxing": "Mo, Mo at 0.9 Å, Mo at 1.8 Å, Mo at 2.7 Å", "bare_work_function_eV": 3.99}, "film": {"formula": "ZrNi3", "space_group": "P6_3/mmc", "lattice_lengths_A": [5.248, 5.248, 4.263], "face": "(0001)", "cells_in_the_ending": 1, "outer_planes_before_relaxing": "ZrNi₃, ZrNi₃ at 2.1 Å", "note": "The lattice lengths are the unstrained crystal's, and the bare levels the strained film's.", "bare_work_function_eV": 4.7}, "fit": "3 cells of ZrNi₃(0001) on 4 of Mo(111), with [01-10] along [10-1], in 68.7 Å² and 124 atoms; the film is strained by −2.0% and −2.0% in the plane and +1.8% along its normal", "values": {"work_of_separation_J_per_m2": 3.94, "shortest_distance_across_A": 2.36, "contact_potential_eV": 0.71}, "standard_errors": {}, "definitions": {"work_of_separation_J_per_m2": "The energy to part the interface into two relaxed slabs, with the film still strained.", "shortest_distance_across_A": "The shortest distance between an atom of the substrate and one of the film.", "contact_potential_eV": "The film's work function less the substrate's, on the bare faces that join."}, "search": ["the learned potential PET-MAD, with D3's dispersion, relaxed 32 placings, and has a work of separation of 4.26 J/m² for this one", "ZrNi₃ ends, before relaxing and in one cell of its face, in ZrNi₃, ZrNi₃ at 2.1 Å"], "other_endings": [], "bonding": "shortest distance across 2.36 Å (Ni–Mo, the film's atom first); contacts within 1.17 times their covalent radii and 0.7 Å of both atoms' shortest: Ni–Mo 27.7 per nm² at 2.36–3.05 Å, Zr–Mo 8.7 per nm² at 2.68–3.39 Å", "structure": {"cell_A": [[8.906, 0.0, 0.0], [-4.453, 7.713, 0.0], [0.0, 0.0, 38.4]], "symbols": "Mo Mo Mo Mo Mo Mo Mo Mo Mo Mo Mo Mo Mo Mo Mo Mo Mo Mo Mo Mo Mo Mo Mo Mo Mo Mo Mo Mo Mo Mo Mo Mo Mo Mo Mo Mo Mo Mo Mo Mo Mo Mo Mo Mo Mo Mo Mo Mo Mo Mo Mo Mo Zr Ni Ni Ni Zr Ni Ni Ni Zr Ni Ni Ni Zr Ni Ni Ni Zr Ni Ni Ni Zr Ni Ni Ni Zr Ni Ni Ni Zr Ni Ni Ni Zr Ni Ni Ni Zr Ni Ni Ni Zr Ni Ni Ni Zr Ni Ni Ni Zr Ni Ni Ni Zr Ni Ni Ni Zr Ni Ni Ni Zr Ni Ni Ni Zr Ni Ni Ni Zr Ni Ni Ni", "substrate_atoms": 52, "positions_from_the_learned_potential_A": [[-4.45, 7.71, 7.56], [2.23, 1.28, 8.28], [0.0, 2.57, 9.01], [-4.45, 7.71, 10.0], [2.23, 1.28, 10.9], [0.0, 2.57, 11.79], [0.0, 0.0, 12.74], [2.23, 1.28, 13.64], [-0.02, 2.58, 14.56], [8.87, 0.02, 15.45], [2.21, 1.27, 16.25], [0.03, 2.6, 17.31], [-0.03, 0.07, 17.93], [-2.22, 3.85, 7.56], [0.0, 5.14, 8.28], [-2.22, 6.42, 9.01], [-2.22, 3.85, 10.0], [0.0, 5.14, 10.9], [-2.23, 6.43, 11.79], [-2.23, 3.86, 12.74], [0.0, 5.15, 13.67], [-2.23, 6.41, 14.55], [-2.21, 3.86, 15.45], [0.04, 5.11, 16.42], [-2.28, 6.44, 17.25], [-2.19, 3.9, 17.96], [0.01, 7.71, 7.56], [6.68, 1.28, 8.28], [4.46, 2.57, 9.01], [0.0, 7.71, 10.0], [6.68, 1.28, 10.9], [4.45, 2.57, 11.79], [4.45, 0.0, 12.74], [6.67, 1.28, 13.68], [4.47, 2.58, 14.56], [0.0, 7.69, 15.47], [6.65, 1.28, 16.44], [4.51, 2.55, 17.21], [-0.07, 7.54, 17.99], [2.23, 3.85, 7.56], [4.46, 5.14, 8.28], [2.23, 6.42, 9.01], [2.23, 3.85, 10.0], [4.46, 5.14, 10.9], [2.23, 6.43, 11.79], [2.23, 3.86, 12.74], [4.46, 5.15, 13.67], [2.22, 6.43, 14.58], [2.23, 3.87, 15.42], [4.46, 5.18, 16.4], [2.21, 6.41, 17.38], [2.38, 3.77, 17.9], [-2.01, 4.4, 30.84], [-1.99, 6.97, 30.73], [4.66, 5.67, 30.73], [0.21, 0.56, 30.72], [-3.49, 6.97, 28.62], [5.35, 4.4, 28.65], [-1.23, 5.74, 28.64], [-1.23, 3.05, 28.65], [-2.01, 4.4, 26.48], [-1.92, 6.97, 26.47], [4.63, 5.6, 26.47], [0.17, 0.62, 26.47], [-3.49, 6.97, 24.32], [5.33, 4.39, 24.3], [-1.22, 5.74, 24.33], [-1.23, 3.04, 24.3], [-2.02, 4.41, 22.11], [-1.88, 6.97, 22.25], [4.61, 5.58, 22.13], [0.16, 0.66, 22.16], [-3.26, 7.02, 20.21], [5.31, 4.43, 19.92], [-1.26, 5.71, 19.69], [-1.34, 3.02, 20.04], [2.45, 6.97, 30.84], [6.91, 1.82, 30.73], [4.66, 0.52, 30.73], [4.66, 3.13, 30.72], [5.42, 1.83, 28.62], [0.89, 6.97, 28.65], [7.68, 0.6, 28.64], [3.22, 5.62, 28.65], [2.45, 6.97, 26.48], [6.99, 1.83, 26.47], [4.63, 0.46, 26.47], [4.63, 3.19, 26.47], [5.41, 1.83, 24.32], [0.88, 6.96, 24.32], [7.69, 0.62, 24.31], [3.23, 5.6, 24.31], [2.48, 6.96, 22.17], [6.95, 1.83, 22.15], [4.65, 0.47, 22.17], [4.62, 3.17, 22.15], [5.29, 1.81, 20.0], [1.01, 6.97, 20.04], [7.59, 0.57, 20.0], [3.27, 5.75, 19.78], [2.45, 1.83, 30.84], [2.46, 4.4, 30.73], [0.21, 3.1, 30.73], [0.21, 5.7, 30.72], [0.96, 4.4, 28.62], [0.89, 1.83, 28.65], [3.22, 3.17, 28.64], [3.22, 0.48, 28.65], [2.45, 1.83, 26.48], [2.54, 4.4, 26.47], [0.17, 3.03, 26.47], [0.17, 5.76, 26.47], [0.96, 4.4, 24.31], [0.89, 1.83, 24.3], [3.22, 3.17, 24.29], [3.23, 0.48, 24.32], [2.44, 1.82, 22.09], [2.5, 4.41, 22.13], [0.16, 3.07, 22.15], [0.17, 5.76, 22.12], [0.84, 4.46, 19.98], [0.71, 1.89, 19.97], [3.21, 3.28, 20.08], [2.55, 1.27, 18.71]], "relaxed_positions_A": [[-4.45, 7.71, 7.56], [2.23, 1.28, 8.28], [0.0, 2.57, 9.01], [-4.45, 7.71, 10.0], [2.23, 1.28, 10.9], [0.0, 2.57, 11.79], [0.0, 0.0, 12.74], [2.24, 1.27, 13.61], [0.01, 2.56, 14.54], [8.91, 0.0, 15.43], [2.23, 1.23, 16.28], [0.04, 2.57, 17.3], [-0.02, 0.03, 17.97], [-2.22, 3.85, 7.56], [0.0, 5.14, 8.28], [-2.22, 6.42, 9.01], [-2.22, 3.85, 10.0], [0.0, 5.14, 10.9], [-2.23, 6.43, 11.79], [-2.23, 3.86, 12.74], [0.02, 5.14, 13.64], [-2.22, 6.41, 14.54], [-2.19, 3.85, 15.43], [0.06, 5.09, 16.39], [-2.23, 6.43, 17.27], [-2.13, 3.86, 17.97], [0.01, 7.71, 7.56], [6.68, 1.28, 8.28], [4.46, 2.57, 9.01], [0.0, 7.71, 10.0], [6.68, 1.28, 10.9], [4.45, 2.57, 11.79], [4.45, 0.0, 12.74], [6.68, 1.28, 13.65], [4.47, 2.56, 14.53], [0.01, 7.67, 15.44], [6.7, 1.25, 16.41], [4.52, 2.54, 17.17], [0.01, 7.51, 18.01], [2.23, 3.85, 7.56], [4.46, 5.14, 8.28], [2.23, 6.42, 9.01], [2.23, 3.85, 10.0], [4.46, 5.14, 10.9], [2.23, 6.43, 11.79], [2.23, 3.86, 12.74], [4.47, 5.14, 13.64], [2.24, 6.42, 14.55], [2.24, 3.84, 15.42], [4.48, 5.17, 16.38], [2.24, 6.38, 17.33], [2.42, 3.74, 17.92], [-2.01, 4.45, 30.85], [-2.0, 7.02, 30.74], [4.66, 5.72, 30.74], [0.2, 0.61, 30.74], [-3.5, 7.02, 28.64], [5.34, 4.45, 28.66], [-1.24, 5.79, 28.66], [-1.24, 3.1, 28.66], [-2.01, 4.45, 26.5], [-1.92, 7.02, 26.48], [4.62, 5.65, 26.49], [0.17, 0.67, 26.49], [-3.5, 7.02, 24.36], [5.33, 4.44, 24.32], [-1.23, 5.79, 24.35], [-1.23, 3.09, 24.31], [-2.02, 4.45, 22.15], [-1.89, 7.02, 22.29], [4.61, 5.65, 22.17], [0.16, 0.72, 22.18], [-3.26, 7.08, 20.26], [5.32, 4.5, 19.91], [-1.27, 5.77, 19.7], [-1.33, 3.06, 20.08], [2.44, 7.02, 30.85], [6.91, 1.87, 30.74], [4.66, 0.57, 30.74], [4.66, 3.18, 30.74], [5.41, 1.87, 28.64], [0.89, 7.02, 28.66], [7.67, 0.65, 28.66], [3.22, 5.67, 28.66], [2.44, 7.02, 26.5], [6.98, 1.88, 26.48], [4.62, 0.51, 26.49], [4.62, 3.24, 26.49], [5.41, 1.88, 24.35], [0.86, 7.01, 24.34], [7.68, 0.67, 24.33], [3.23, 5.64, 24.33], [2.48, 7.01, 22.21], [6.94, 1.88, 22.17], [4.64, 0.53, 22.19], [4.62, 3.23, 22.16], [5.28, 1.87, 19.98], [0.96, 7.04, 20.12], [7.58, 0.61, 20.03], [3.25, 5.81, 19.78], [2.44, 1.88, 30.85], [2.46, 4.44, 30.74], [0.2, 3.14, 30.74], [0.2, 5.75, 30.74], [0.96, 4.45, 28.64], [0.89, 1.87, 28.66], [3.22, 3.22, 28.66], [3.22, 0.53, 28.66], [2.44, 1.87, 26.5], [2.53, 4.45, 26.48], [0.17, 3.08, 26.49], [0.17, 5.81, 26.49], [0.96, 4.45, 24.34], [0.88, 1.88, 24.31], [3.22, 3.22, 24.3], [3.22, 0.53, 24.34], [2.44, 1.88, 22.1], [2.49, 4.47, 22.14], [0.17, 3.12, 22.15], [0.17, 5.81, 22.14], [0.83, 4.52, 19.96], [0.72, 1.93, 19.92], [3.21, 3.35, 20.11], [2.65, 1.26, 18.78]], "largest_force_eV_per_A": 0.073}, "notes_on_the_results": {"known_limit": "The crystals have begun to react or mix, which the values include, where atoms have lost at least half of their shortest bonds to their own crystal and are bonded to the other: 1 Ni of ZrNi₃ (from Ni to Mo).", "warnings": ["The joined cell has rearranged, moving an atom of Ni in ZrNi₃ by 1.5 Å, and another search could end elsewhere."]}, "run_times": ["structure search with the learned potential PET-MAD and D3 (124 atoms): 165 s on 16 vCPUs (AMD EPYC).", "r²SCAN+rVV10 relaxation of a slab in our DFT code, 3 runs (52 to 124 atoms): 50 to 476 s each on 16 vCPUs (AMD EPYC, Intel Xeon).", "r²SCAN+rVV10 single point of a slab in our DFT code, 3 runs (52 to 124 atoms): 25 to 260 s each on 16 vCPUs (AMD EPYC, Intel Xeon)."]}